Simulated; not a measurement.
{"formula": "Sc7C5", "space_group": "C2/m", "property": "orbital make-up of the electronic states", "method": {"name": "r²SCAN, with Löwdin's projections of the states", "program": "our DFT code", "known_error": "In our tests on 61 crystals, our DFT code and VASP agreed within 0.05 eV on a centre and 1 point on a share nine times in ten, but another choice of orbitals often changes a share by 10 to 60% of itself, and typically moves a centre by 0.1 eV, or by 0.3 for an early metal's d and 0.7 for a metal's p."}, "notes": ["Our DFT code projects the states on free atoms' orbitals, made orthogonal by Löwdin's method, and our own script averages over energy, so counts and shares are approximate.", "A shell's centre is the mean energy of the middle 80% of its filled states, over all its element's atoms, and its marks are the means around their 10% and 90% points. Its count includes its share of the bonds, so a formally empty shell has one too.", "Energies are from the Fermi level, and states are counted down to −17 eV. A shell may have gaps between its marks, so its centre is a mean and needn't be a level. Weight in a distant band can pull a mark far out, and the centre too.", "Densities of states are of both spins, and are converged to about 5%, except beside narrow peaks and in dips. Those at the Fermi level are averaged over about 0.1 eV, so beside a steep edge they take in its tail.", "The rest of the states lies in shells that aren't named, such as most elements' outer s, or in no orbital, as between the atoms. Most metals' empty p shells aren't projected on, so their neighbours' counts and shares take in part of that weight.", "The d shell of Sc is wide enough to take in part of the neighbours' states, so its weight in the filled states and at the Fermi level can be too high."], "structure": {"cell": {"a": 10.917, "b": 3.316, "c": 9.795, "beta": 106.17}, "sites": [["Sc", "2a", 0, 0, 0], ["Sc", "4i", 0.1511, 0, 0.5542], ["Sc", "4i", 0.2347, 0, 0.8642], ["Sc", "4i", 0.4541, 0, 0.714], ["C", "2d", 0, 0.5, 0.5], ["C", "4i", 0.1913, 0, 0.309], ["C", "4i", 0.3849, 0, 0.0746]], "relaxed_in": "r²SCAN", "starting_structure": "a calculated one from the Alexandria database"}, "values": {"filled_shells": {"Sc 3d": {"electrons_per_atom": 1.7, "centre_eV": null, "lower_mark_eV": null, "upper_mark_eV": -0.9}, "C 2p": {"electrons_per_atom": 3.5, "centre_eV": -2.36, "lower_mark_eV": -3.8, "upper_mark_eV": -1.3}}, "states_at_the_fermi_level_per_eV_per_atom": 0.4, "mean_states_per_eV_per_atom_in_ranges_from_the_fermi_level": {"−1.5 to 0 eV": 0.29, "−0.3 to 0 eV": 0.2, "0 to 0.3 eV": 0.7, "0 to 1.5 eV": 0.56}, "shares_at_the_fermi_level_percent": {"Sc 3d": 84, "C 2p": 6, "the rest": 10}, "states_at_the_fermi_level_per_eV_per_atom_of_its_element": {"Sc 3d": 0.57, "C 2p": 0.062}}, "ground_state": {"method": "r²SCAN", "program": "our DFT code", "energy_above_hull_meV_per_atom": 83, "magnetic_order": "none"}, "notes_on_the_results": {"notes": ["Part of Sc 3d lies far down, among the s bands, which pull its lower mark down to −7.8 eV, and can pull its centre too, which comes out at −2.63 eV, so neither is given as a value.", "Within 1.5 eV of the Fermi level the density of states, per eV and atom and averaged over about 0.1 eV, is highest (0.81) at the lower end of that range. Within 1.5 eV of the Fermi level it is lowest (0.073) at −0.60 eV."]}, "run_times": {"this_property": ["Our DFT code, r²SCAN single point with density of states (12 atoms, 484 k-points, 3,087-point k-mesh for the density of states): 43 s on 16 vCPUs (AMD EPYC)."]}}